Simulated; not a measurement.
{"formula": "CdMoTeO6", "space_group": "P-42_1m", "property": "the gap in a hybrid that is tuned to an exact condition in this crystal", "method": {"name": "an optimally tuned hybrid, starting from the crystal as relaxed in r²SCAN+rVV10", "program": "Our DFT code; Quantum ESPRESSO 7.5 and the patched development version 8.0dev_s227 for the tuning; Wannier90 4.0.3", "run_in": "an optimally tuned hybrid with spin–orbit coupling", "in_general": "It is a PBE-based variant of Wing et al.'s hybrid (arXiv:2012.03278). Exact exchange has a share 1/ε∞ at long range. At short range it is tuned until removing an electron from a valence Wannier function costs its level's depth. Elements beyond Ni bring spin–orbit coupling. On 16 simple solids' measured cells, ours missed measured gaps by 0.13 eV on average, 0.4 at worst, allowing for omitted zero-point motion. Quantum ESPRESSO gives the energies, Wannier90 the function, pydefect the images' term and our DFT code the bands. Our own scripts find the share and the function's level and spread, and take spin–orbit coupling and off-mesh edges from a simpler hybrid.", "caveats": ["With r²SCAN's permittivity in place of a hybrid's, this version's gaps lay 0.1 eV under the published method's on average in 16 solids, and 0.3 eV under at most."]}, "notes": ["The crystal as relaxed in r²SCAN+rVV10 was calculated, with no atom moved, in a hybrid based on PBE whose share of exact exchange changes smoothly with the distance between electrons, from one value to another, and is half-way at 1.3 Å. That distance, set by a range parameter of 0.2 per bohr, is held fixed. Quantum ESPRESSO and Wannier90 tuned the share, and our DFT code gave the bands."], "structure": {"cell": {"a": 5.261, "c": 8.991}, "sites": [["Cd", "2a", 0, 0, 0], ["Mo", "2c", 0, 0.5, 0.3155], ["Te", "2c", 0, 0.5, 0.7383], ["O", "4e", 0.1821, 0.6821, 0.4321], ["O", "4e", 0.2823, 0.7823, 0.7869], ["O", "4e", 0.306, 0.806, 0.1258]], "relaxed_in": "r²SCAN+rVV10", "starting_structure": "a measured one from the Crystallography Open Database"}, "values": {"band_gap_by_the_optimally_tuned_hybrid_in_eV": 4.88, "excess_of_the_least_direct_gap_over_the_band_gap_by_the_optimally_tuned_hybrid_in_eV": 0.09, "tuned_share_of_exact_exchange_at_short_range_in_%": 24.6, "spread_of_the_Wannier_function_that_it's_tuned_on_in_Å²": 0.98}, "notes_on_the_results": {"notes": ["At long range the share is 22.1%, the inverse of the electronic permittivity, which by perturbation theory in r²SCAN is 4.52, the mean of the principal values 3.89, 4.83 and 4.83.", "The share at short range was tuned on a Wannier function of the topmost isolated valence bands (23 per formula unit). Of the functions nearest to O, which make up 98% of the levels near the valence top, it had the highest mean level in a first trial. Its centre is at O, and its spread is 0.98 Å².", "In exact theory, taking an electron out of the highest filled level costs just that level's depth. A solid's bands are too spread out to show whether a hybrid obeys this, so it is asked of the function. In a cell of 72 atoms, with 0.46 eV added for the hole's periodic images, taking the electron out cost 0.02 eV more than the depth at a share of 24%, and 0.20 eV less than the depth at a share of 29%. A straight line through those gives the tuned share, 24.6%. An error of a tenth in the images' term would move that by 1.0 points.", "Band gap in the tuned hybrid, with spin–orbit coupling: 4.88 eV, indirect, from a point near k = (0.38, 0.38, 0.5) to a point near k = (0.46, 0, 0.5). The least direct gap is 4.97 eV, at a point near k = (0.46, 0, 0.5). Without the coupling the band gap is 4.92 eV. Here k is in the reciprocal axes of the conventional cell."]}, "run_times": {"this_calculation": ["Our DFT code, r²SCAN DFPT permittivity and Born charges with their ground state (18 atoms, 36 k-points, further k-points of its own for the field's response): 14 s on 16 vCPUs (Intel Xeon).", "pydefect, image-charge correction: 2 s on 4 vCPUs (AMD EPYC).", "Our DFT code, PBE-based global hybrid single point with band energies (18 atoms, 32 k-points, bands at 3 k-points): 33 s on 16 vCPUs (AMD EPYC).", "Our DFT code, range-separated hybrid single point (18 atoms, 32 k-points): 16 s on 16 vCPUs (AMD EPYC).", "Our DFT code, r²SCAN+SOC single point with band energies (18 atoms, 36 k-points, with a search for the band edges over many further k-points): 17 s on 16 vCPUs (Intel Xeon).", "Our DFT code, PBE-based global hybrid+SOC single point with band energies (18 atoms, 32 k-points, bands at 2 k-points): 2.2 min on 32 vCPUs (AMD EPYC)."]}}